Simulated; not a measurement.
{"formula": "Sb5O7I", "space_group": "P2_1/c", "property": "relaxed structure and ground state", "method": {"name": "optB86b-vdW", "program": "VASP 6.6.1", "in_general": "The crystal is relaxed with density functional theory in VASP, a plane-wave PAW code, using optB86b-vdW, a nonlocal van der Waals functional, with spin. DFT starts from a learned potential's guess (PET-MAD or PET-OMat) where that lies near the starting structure, and from the starting structure too where the guess goes far. A few collinear magnetic orders are tried wherever a moment survives, and the relaxation keeps the starting symmetry unless such an order lowers it. All this is at 0 K, for perfectly ordered crystals, without zero-point energy, spin–orbit coupling or a Hubbard U. VASP gives the energies, forces and stresses, and our own optimiser moves the atoms and the cell, with the stress corrected for the finite cutoff.", "caveats": ["Spin–orbit coupling, which is left out, may narrow this gap. In our tests on 207 iodides, pooled over methods from PBE and r²SCAN to hybrids and G₀W₀, it took 0.2 eV off the gap in the median, and up to 0.5."]}, "values": {"volume_Å3_per_atom": 18.99, "density_g_per_cm3": 5.7, "formation_energy_eV_per_atom": -1.296, "band_gap_eV": 2.47, "least_direct_gap_eV": 2.47, "magnetic_order": "none"}, "structure": {"cell": {"a": 6.795, "b": 12.629, "c": 13.462, "beta": 121.28}, "sites": [["Sb", "4e", 0.0401, 0.2362, 0.097], ["Sb", "4e", 0.331, 0.2401, 0.4331], ["Sb", "4e", 0.3277, 0.5467, 0.0814], ["Sb", "4e", 0.3263, 0.5432, 0.5697], ["Sb", "4e", 0.3398, 0.7437, 0.2547], ["O", "4e", 0.0112, 0.6084, 0.5003], ["O", "4e", 0.1033, 0.6708, 0.0446], ["O", "4e", 0.3392, 0.2476, 0.5875], ["O", "4e", 0.3854, 0.6698, 0.4922], ["O", "4e", 0.4528, 0.6264, 0.7164], ["O", "4e", 0.4726, 0.6131, -0.0006], ["O", "4e", 0.4715, 0.1396, 0.2775], ["I", "4e", 0.0403, 0.0048, 0.7441]], "relaxed_in": "optB86b-vdW", "starting_structure": "a measured one from the Crystallography Open Database", "before_relaxation": {"space_group": "P2_1/c", "cell": {"a": 6.772, "b": 12.726, "c": 13.392, "beta": 120.1}, "sites": [["Sb", "4e", 0.0404, 0.2379, 0.0939], ["Sb", "4e", 0.3243, 0.2419, 0.4316], ["Sb", "4e", 0.3278, 0.5523, 0.0819], ["Sb", "4e", 0.3326, 0.5504, 0.5758], ["Sb", "4e", 0.3494, 0.7447, 0.2619], ["O", "4e", 0.0258, 0.6164, 0.5074], ["O", "4e", 0.0916, 0.6661, 0.0389], ["O", "4e", 0.3351, 0.2486, 0.5853], ["O", "4e", 0.4076, 0.6659, 0.4989], ["O", "4e", 0.4617, 0.6346, 0.7175], ["O", "4e", 0.4736, 0.62, 0.0048], ["O", "4e", 0.4847, 0.141, 0.2787], ["I", "4e", 0.0305, 0.0048, 0.746]]}}, "measured": ["Measured at an unlisted temperature: a = 6.772 Å, b = 12.726 Å, c = 13.392 Å and β = 120.10° (Krämer, Acta Crystallographica B 31, 234, 1975; COD 2106366). The relaxed volume is 1.1% smaller. In the measured cell, the relaxed fractional coordinates put every atom within 0.15 Å of its measured place."], "notes_on_the_results": {"notes": ["Relaxed Sb₅O₇I: space group P2_1/c, 52 atoms in the primitive cell, 18.99 Å³ per atom, 5.70 g/cm³", "Neighbours: Sb1 has 5 O (3 at 1.99 to 2.11 and 2 at 2.63 to 2.93 Å) [SbO₃ trigonal pyramid; 2 more O at 3.49 to 3.57 Å]. Sb2 has 3 O (1 at 1.98, 1 at 2.00 and 1 at 2.05 Å) [SbO₃ trigonal pyramid]. Sb3 has 3 O (1 at 2.00, 1 at 2.04 and 1 at 2.06 Å), 3 Sb (1 at 3.38, 1 at 3.44 and 1 at 3.65 Å) and 1 I at 3.67 Å [SbO₃I, all to one side, with angles of 74 to 166°; 4 more O at 2.94 to 3.72 Å]. Sb4 and Sb5 have 4 O (3 at 1.99 to 2.11 and 1 at 2.59 to 2.75 Å) [SbO₃ trigonal pyramid]. O1 and O4 have 3 Sb (2 at 1.99 to 2.06 and 1 at 2.63 to 2.75 Å, the nearest two 115 to 125° apart). O2 has 3 Sb (1 at 2.01, 1 at 2.06 and 1 at 2.59 Å, the nearest two 127° apart). O3 has 3 Sb (1 at 2.05 and 2 at 2.11 Å). O5 and O6 have 2 Sb at 1.98 to 2.00 Å (120 to 132° apart). O7 has 4 Sb (2 at 2.03 to 2.04 and 2 at 2.93 to 3.00 Å, the nearest two 112° apart). I has 4 O at 3.55 to 3.67 Å and 6 Sb at 3.67 to 3.82 Å. The shortest Sb–Sb distance is 3.37 Å.", "The strongest bonds, judged by their lengths, form layers, and the shortest contact between those is O–O at 2.74 Å.", "Formation energy: −1.296 eV per atom, from rhombohedral Sb (space group R-3m), O₂ molecules and solid I₂ (space group Cmce).", "Magnetism: no moments survive from a start with parallel spins.", "Band gap (optB86b-vdW): 2.47 eV, direct, at Γ. Spin–orbit coupling, which is left out, may narrow this gap. In our tests on 207 iodides, pooled over methods from PBE and r²SCAN to hybrids and G₀W₀, it took 0.2 eV off the gap in the median, and up to 0.5."]}, "run_times": {"this_calculation": ["The learned potential PET-MAD, first guess at the structure, which DFT may not use (52 atoms): 21 s on 4 vCPUs (AMD EPYC).", "VASP, optB86b-vdW single point (52 atoms, 6 k-points, spin-polarised, light settings): 13 min on 32 vCPUs (AMD EPYC).", "The learned potential PET-OMat, finite-difference Hessian to precondition DFT's relaxation, 2 runs (52 atoms): 19 to 27 s each on 4 vCPUs (AMD EPYC).", "VASP, optB86b-vdW relaxation, 2 runs (52 atoms): 45 min (24 k-points, 3 steps) and 55 min (6 k-points, 10 steps) on 32 vCPUs (AMD EPYC).", "VASP, optB86b-vdW single point with band energies (52 atoms, 12 k-points, bands at 72 k-points): 86 min on 32 vCPUs (AMD EPYC).", "Together these used 106 vCPU-hours."]}}